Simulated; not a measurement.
{"formula": "Ba3La", "space_group": "P-6m2", "property": "relaxed structure and formation energy", "method": {"name": "r²SCAN", "program": "dft", "known_error": "On alloys and other crystals with few anions or none in our tests, it missed measured formation enthalpies by 0.05 eV per atom and volumes by 1.5% on average. Its competing phases and elements may have used any of our builds. Put on one zero, their energies agreed within 0.13 meV per atom in nine of ten, but about one magnetic run in fifty ended in another state."}, "notes": ["A learned potential took the relaxation's first steps, and DFT finished it. No distortion of lower symmetry was looked for, except any that an order of spins or orbitals brings, so the crystal may be unstable against one.", "The hull is built from a list of measured and predicted phases of these elements, in the same method. Most of those were relaxed by a learned potential and then loosely by DFT, which in a few left the potential's cell as it was.", "The states at the Fermi level are averaged over about 0.1 eV.", "A label such as Ba1 counts that element's sites, in the structure's order.", "r²SCAN can give a metal moments that are too large, or that the real one lacks, and can choose the wrong order."], "caution": "Some of these results are doubtful; see the notes after them.", "values": {"formation_energy_eV_per_atom": 0.098, "energy_above_hull_meV_per_atom": 98, "cohesive_energy_eV_per_atom": 2.41, "band_gap_eV": 0.0, "states_at_fermi_level_per_eV_per_atom": 1.13, "unenhanced_sommerfeld_coefficient_mJ_per_K2_per_mol_of_atoms": 2.67, "density_g_per_cm3": 4.0, "volume_Å3_per_atom": 57.19, "magnetic_order": "antiferromagnetic", "kind_of_order_is_decided_in_this_method": true, "net_moment_μB_per_formula_unit": 0.0, "dimensions_of_bonding": 3, "is_polar": false, "nearest_neighbours_Å": {"Ba–La": 4.15, "Ba–Ba": 4.3}, "neighbours": {"Ba1": "12 Ba (6 at 4.30 and 6 at 4.54 Å) [anticuboctahedron]", "Ba2": "3 La at 4.15 Å and 9 Ba (6 at 4.30 and 3 at 4.54 Å) [anticuboctahedron]", "La": "6 Ba at 4.15 Å and 6 La at 4.30 Å [anticuboctahedron]"}, "lowest_mixture_of_other_formulas": [{"formula": "Ba", "share_of_atoms": 0.75}, {"formula": "La", "share_of_atoms": 0.25}], "energy_above_that_mixture_meV_per_atom": 98}, "structure": {"cell": {"a": 4.304, "c": 14.26}, "sites": [["Ba", "1a", 0, 0, 0], ["Ba", "2h", "1/3", "2/3", 0.2666], ["La", "1b", 0, 0, 0.5]], "relaxed_in": "r²SCAN", "before_relaxation": {"source": "a calculated one from the Alexandria database", "space_group": "P-6m2", "cell": {"a": 4.24, "c": 13.823}, "sites": [["Ba", "1a", 0, 0, 0], ["Ba", "2h", "1/3", "2/3", 0.2695], ["La", "1b", 0, 0, 0.5]]}}, "notes_on_the_results": {"notes": ["The formation energy is relative to bcc Ba and double hcp La.", "Another structure of this formula, one from the Materials Project in space group P6_3/mmc, lies 2 meV per atom above the crystal, which counts as a tie, and has nearly the same volume.", "In its magnetic order, a distortion shifts atoms by up to 0.03 Å, which is averaged out in the structure that is given."]}, "run_times": {"relaxation_and_ground_state": ["The learned potential PET-MAD, first guess at the structure, which DFT may not use (4 atoms): 11 s on 4 vCPUs (AMD EPYC).", "r²SCAN single point, 7 runs: from 17 s (4 atoms, 192 k-points, light settings) to 1.9 min (8 atoms, 128 k-points, spin-polarised, light settings) on 4 vCPUs (Intel Xeon), summing to 7.4 min.", "r²SCAN single point, 3 runs (16 atoms, spin-polarised, light settings): from 23 s (64 k-points) to 53 s (48 k-points) on 16 vCPUs, summing to 1.9 min.", "r²SCAN relaxation (4 atoms, 243 k-points, spin-polarised, 6 steps): 2.3 min on 4 vCPUs (Intel Xeon).", "r²SCAN relaxation, 6 runs (spin-polarised): from 36 s (8 atoms, 162 k-points, 5 steps) to 3.4 min (16 atoms, 512 k-points, 3 steps) on 16 vCPUs (AMD EPYC), summing to 9.2 min.", "r²SCAN single point with band energies (16 atoms, 512 k-points, bands at 60 k-points, spin-polarised): 4.6 min on 16 vCPUs (Intel Xeon).", "Together these used 4.8 vCPU-hours."]}}